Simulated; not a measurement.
{"formula": "CsTi5Te8", "space_group": "C2/m", "property": "Bader charges", "method": {"name": "r²SCAN+rVV10, with Bader's analysis of the density", "program": "our DFT code", "known_error": "In our tests on over 100 crystals, our DFT code's and VASP's mean charges of an element differed by 0.01 e in the median, and by about 0.3 e at most, in perchlorates, where our DFT code's match a calculation with all the electrons."}, "notes": ["Sites are numbered by element in the order of the structure's list, and are given only where an element's atoms differ by 0.05 e or more.", "A Bader charge is not an oxidation state: in a salt it's usually smaller, and in an alloy it also counts how the atoms share the space.", "Our own script averages the atoms' charges, and gives any maximum of the density on a bond between two like atoms of a non-metal or metalloid to those atoms.", "Electrons between the atoms, as in an electride, count as an atom's unless the density has a maximum there.", "The values leave out spin–orbit coupling.", "The remaining notes are on the crystal's structure and ground state.", "r²SCAN+rVV10 can give a metal moments that are too large, or that the real one lacks, and can choose the wrong order."], "caution": "The crystal's structure or ground state is in some doubt; see the notes after the results.", "values": {"mean_charges_e": {"Cs": 0.77, "Ti": 1.41, "Te": -0.98}, "charges_of_unlike_sites_e": {"Te1": -0.97, "Te2": -0.96, "Te3": -0.95, "Te4": -1.03}, "mean_basin_volumes_Å3": {"Cs": 35.0, "Ti": 11.6, "Te": 36.5}}, "structure": {"cell": {"a": 19.209, "b": 3.93, "c": 13.466, "beta": 130.71}, "sites": [["Cs", "2a", 0, 0, 0], ["Ti", "2c", 0, 0, 0.5], ["Ti", "4i", 0.1552, 0, 0.4662], ["Ti", "4i", 0.3238, 0, 0.1523], ["Te", "4i", 0.038, 0, 0.7385], ["Te", "4i", 0.3051, 0, 0.9314], ["Te", "4i", 0.3402, 0, 0.6755], ["Te", "4i", 0.3625, 0, 0.3977]], "relaxed_in": "r²SCAN+rVV10", "starting_structure": "a calculated one from the Open Quantum Materials Database"}, "ground_state": {"method": "r²SCAN+rVV10", "program": "our DFT code", "energy_above_hull_meV_per_atom": 5, "magnetic_order": "ferrimagnetic"}, "notes_on_the_results": {"notes": ["The remaining notes are on the crystal's structure and ground state.", "The crystal lies 5 meV per atom above another structure of this formula, one built by analogy with a form of CsTi₅Se₈, in space group C2/m too but with its atoms arranged differently."]}, "run_times": {"this_property": ["Our DFT code, r²SCAN+rVV10 single point with Bader charges (14 atoms, 240 k-points, spin-polarised): 99 s on 16 vCPUs (AMD EPYC)."]}}